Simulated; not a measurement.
{"formula": "Ho3GaS6", "space_group": "Cmc2_1", "property": "spontaneous polarisation and its reversal", "method": {"name": "r²SCAN, by the Berry phase along a path from a relaxed non-polar structure, at 0 K", "program": "Our DFT code, with our own scripts for that structure, the path, the branch and the barrier", "known_error": "In our tests on 22 ferroelectric phases, the polarisation at 0 K was typically 28% from the one measured at finite temperature and usually too high, by half or more in all five with barriers under 5 meV per atom. At worst it was 6.6 times the measured one in SrBi₂Ta₂O₉ and 3.5 times in Sn₂P₂S₆, or 1.9 and 2.3 times other published values, which we took up only after seeing those misses. No measurement tests the barrier or the field."}, "notes": ["The polarisation by this route is the change from the reference, a non-polar structure halfway to the reversed crystal, on the one branch that the Berry phase follows over 7 points of a path from there to the crystal, which are interpolated and not relaxed. It is the charge that this route carries, and one that moves other atoms, or turns whole molecules, can give another size or the opposite sign.", "The reference was relaxed with its symmetry held, and is given with its own axes, origin and order of sites.", "The reference is the top of the path. Another route could be easier.", "The ideal field comes from the path's steepest slope of the energy against the polarisation, with the whole crystal turning over at once. Real crystals switch at far lower fields, by moving the walls between domains, if they don't break down first.", "Of six far references that were found, DFT was given only the two that a learned potential, PET-OMat, chose after relaxing each itself. No value here is the potential's.", "References were sought only in the crystal's primitive cell. An antipolar order that needs a larger cell wasn't tried, and could lie far lower, even below the crystal.", "The tests that give the known error had no compound of Ho.", "Beside a near reference, a far one is taken for the top of the polar well only where a firm path with a low barrier leads to it.", "The remaining notes are on the crystal's structure and ground state.", "Ho is calculated as trivalent, with its 4f electrons held in the core, so their moment and levels are left out. Its PAW file is pslibrary's, regenerated with an added f projector that was set by agreement with VASP.", "The gap in r²SCAN is usually too narrow, but the 4f levels that are left out, above all Pr's and Tb's, can really lie inside a wide gap, and make the real one narrower still."], "caution": "Some of these results are doubtful; see the notes after them.", "values": {"spontaneous_polarisation_μC_per_cm2": null, "switching_barrier_upper_bound_meV_per_atom": 282, "polar_well_depth_upper_bound_meV_per_atom": 282, "ideal_switching_field_upper_bound_MV_per_cm": 151, "polarisation_by_this_route_μC_per_cm2": 21.4, "its_components_along_the_axes_μC_per_cm2": {"c": 21.4}, "quanta_between_branches_μC_per_cm2": {"c": 22.9}, "shifts_along_the_polarisation_Å": {"Ho1": -0.26, "Ho2": 0.31, "Ga": 0.55, "S1": 0.02, "S2": -0.12, "S3": 0.02, "S4": 0.03}, "reference_band_gap_eV": 0.31, "reference_energy_above_the_crystal_meV_per_atom": 282, "reference_structure": {"space_group": "C2/c", "cell": {"a": 10.594, "b": 13.413, "c": 6.579, "beta": 92.98}, "sites": [["Ho", "4e", 0, 0.6036, 0.25], ["Ho", "8f", 0.1855, 0.0952, 0.7767], ["Ga", "4e", 0, 0.1763, 0.25], ["S", "4a", 0, 0, 0], ["S", "4c", 0.25, 0.25, 0], ["S", "8f", 0.095, 0.2398, 0.5187], ["S", "8f", 0.1571, 0.4855, 0.4799]]}}, "structure": {"cell": {"a": 10.622, "b": 13.193, "c": 6.415}, "sites": [["Ho", "4a", 0, 0.0978, 0], ["Ho", "8b", 0.1848, 0.4006, 0.0896], ["Ga", "4a", 0, 0.299, 0.626], ["S", "4a", 0, 0.2826, 0.275], ["S", "4a", 0, 0.4595, 0.7714], ["S", "8b", 0.1627, 0.0307, 0.2936], ["S", "8b", 0.1656, 0.2325, 0.8054]], "relaxed_in": "r²SCAN", "starting_structure": "a calculated one from the Materials Project"}, "ground_state": {"method": "r²SCAN", "program": "our DFT code", "energy_above_hull_meV_per_atom": 0, "magnetic_order_without_4f_moments": "none"}, "notes_on_the_results": {"notes": ["The polarisation is given as this route's and not as the crystal's, since another route gives a different one, and might be the easier if the paths were relaxed.", "The shifts of the crystal's sites run from the reference to the crystal, and are measured from the mean of the S atoms. The largest shift in any direction is 0.78 Å, of Ga.", "The path has a gap at every point that was calculated.", "The search went on to far references, which take a large shear, or a shift of over 1.2 Å for some atom or 0.56 Å as a root mean square. Their paths' values are printed only for comparison, since a real crystal may well not switch by so long a route.", "A far one, in space group C2/c, lies 198 meV per atom above the crystal. Its unrelaxed path's barrier is 198 meV per atom, and it carries 12.9 μC/cm².", "A far one, in space group P-1, lies 144 meV per atom above the crystal. Its unrelaxed path's barrier is 406 meV per atom, and it carries 21.4 μC/cm²."]}, "run_times": {"this_property": ["Our DFT code, r²SCAN relaxation, 6 runs (20 atoms): from 10 s (24 k-points, 2 steps) to 36 s (24 k-points, 14 steps) on 16 vCPUs (AMD EPYC), summing to 1.8 min.", "Our DFT code, r²SCAN single point, 3 runs (20 atoms, 90 k-points): 13 to 15 s each on 16 vCPUs (AMD EPYC), summing to 43 s.", "Our DFT code, r²SCAN single point with band energies, 6 runs (20 atoms): from 9 s (24 k-points, bands at 15 k-points) to 25 s (54 k-points, bands at 106 k-points) on 16 vCPUs (AMD EPYC), summing to 88 s.", "Our DFT code, r²SCAN single point with Berry-phase polarisation, 24 runs (20 atoms): from 15 s (96 k-points) to 45 s (80 k-points) on 16 vCPUs, summing to 8.5 min.", "Our DFT code, r²SCAN single point with Berry-phase polarisation, 2 runs (20 atoms): 29 s (80 k-points) and 41 s (96 k-points) on 4 vCPUs (AMD EPYC).", "The learned potential PET-OMat, screening of polarisation-switching paths (20 atoms, 6 paths): 23 s on 4 vCPUs (AMD EPYC).", "Together these used 3.4 vCPU-hours."]}}